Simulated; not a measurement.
{"formula": "Ir2Al9", "space_group": "P2_1/c", "property": "vacancy", "of": {"defect": "Al vacancy", "site": ["Al", "2a", 0, 0, 0], "charge": 0}, "method": {"name": "r²SCAN supercell, relaxed in a fixed cell", "program": "dft", "known_error": "In 25 pure metals the vacancy's energy was 0.3 eV from the measured one on average and up to 1.1 eV off; no alloy or metallic compound was checked, and of magnetic compounds only two oxides, whose O vacancies were 0.3 and 0.9 eV too high."}, "notes": ["It is in a supercell of 88 atoms that repeats every 12.2 Å.", "In the compound the chemical potential of Al is at most its element's, and wherever it is lower, the vacancy costs less by as much.", "An element's sites are numbered in the order in which the structure lists them.", "The values leave out spin–orbit coupling."], "values": {"formation_energy_with_its_atom_put_in_its_element_eV": 1.46, "the_same_with_no_atom_moved_eV": 1.99, "element_as": "fcc Al (space group Fm-3m)", "change_of_net_moment_muB": 0.0}, "structure": {"cell": {"a": 6.356, "b": 6.434, "c": 8.709, "beta": 95.09}, "sites": [["Ir", "4e", 0.2637, 0.1232, 0.8313], ["Al", "2a", 0, 0, 0], ["Al", "4e", 0.0983, 0.7138, 0.2257], ["Al", "4e", 0.2144, 0.1044, 0.5393], ["Al", "4e", 0.3878, 0.6933, 0.4983], ["Al", "4e", 0.4024, 0.0199, 0.2719]], "relaxed_in": "r²SCAN", "starting_structure": "a measured one from the Crystallography Open Database"}, "ground_state": {"method": "r²SCAN", "program": "dft", "energy_above_hull_meV_per_atom": 0, "magnetic_order": "none"}, "notes_on_the_results": {"notes": ["Of the sites that DFT relaxed, the cheapest is Al1.", "Relaxing moves the nearest atoms: 2 Ir by 0.13 Å outwards on average; 8 Al by 0.16 Å inwards on average.", "A learned potential (PET-OMat) gave DFT its first guesses, and found no other low minimum by pushing the atoms around this vacancy. From the undistorted crystal, DFT reached the same energy. Also relaxed: Al3 from the undistorted crystal, 0.37 eV higher (its largest move is Al's 1.24 Å and its tightest new contact is Al–Ir at 2.76 Å); Al2, 0.38 eV higher (its largest move is Al's 1.17 Å and its tightest new contact is Al–Ir at 2.82 Å); Al4, 0.46 eV higher (its largest move is Al's 0.39 Å and its tightest new contact is Al–Al at 2.85 Å); Al5, 0.71 eV higher."]}, "run_times": {"this_property": ["The learned potential PET-OMat, relaxations of a supercell with a vacancy (87 atoms, 5 defect positions): 2.3 min on 16 vCPUs (AMD EPYC).", "r²SCAN relaxation in a fixed cell, 10 runs (16 k-points): from 5.0 min (87 atoms, 7 steps) to 24 min (87 atoms, 15 steps) on 16 vCPUs (AMD EPYC), summing to 1.8 h.", "r²SCAN single point, 25 runs: from 28 s (22 atoms, 420 k-points) to 12 min (87 atoms, 16 k-points, spin-polarised) on 16 vCPUs, summing to 96 min.", "r²SCAN single point (22 atoms, 64 k-points): 20 s on 4 vCPUs (Intel Xeon).", "Together these used 55 vCPU-hours.", "Its runs, timed or not, include those on the perfect crystal, but not any shared ones behind its element's energy."]}}